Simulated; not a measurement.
{"formula": "YPu3Te4", "space_group": "Cmmm", "property": "Bader charges", "method": {"name": "r²SCAN+rVV10, with Bader's analysis of the density", "program": "our DFT code", "known_error": "In our tests on over 100 crystals, our DFT code's and VASP's mean charges of an element differed by 0.01 e in the median, and by about 0.3 e at most, in perchlorates, where our DFT code's match a calculation with all the electrons."}, "notes": ["A Bader charge is not an oxidation state: in a salt it's usually smaller, and in an alloy it also counts how the atoms share the space.", "Our own script averages the atoms' charges, and gives any maximum of the density on a bond between two like atoms of a non-metal or metalloid to those atoms.", "Electrons between the atoms, as in an electride, count as an atom's unless the density has a maximum there.", "The values leave out spin–orbit coupling.", "The remaining notes are on the crystal's structure and ground state.", "A partly filled 5f shell has several states in r²SCAN, and a calculation can end in one that is up to 0.1 eV per atom above the lowest, with another gap and another ranking of the magnetic orders. In our tests, r²SCAN's volumes for metals with moments on plutonium ran from 6% too small to 10% too large.", "The ground state's moments on plutonium are the spins alone, without the orbital moments that spin–orbit coupling brings. The real moments on plutonium, and their order, may be quite different, and in many such metals they vanish.", "DFT can miss strong correlation in the 5f bands of plutonium, so the real states at the Fermi level may be quite different.", "r²SCAN+rVV10 can give a metal moments that are too large, or that the real one lacks, and can choose the wrong order."], "caution": "The crystal's structure or ground state is in some doubt; see the notes after the results.", "structure": {"cell": {"a": 8.936, "b": 12.524, "c": 4.385}, "sites": [["Y", "2a", 0, 0, 0], ["Pu", "2b", 0.5, 0, 0], ["Pu", "4f", 0.25, 0.25, 0.5], ["Te", "4h", 0.2445, 0, 0.5], ["Te", "4i", 0, 0.2471, 0]], "relaxed_in": "r²SCAN+rVV10", "starting_structure": "a calculated one from the Alexandria database"}, "values": {"mean_charges_e": {"Y": 1.71, "Pu": 1.31, "Te": -1.41}, "mean_basin_volumes_Å3": {"Y": 17.2, "Pu": 23.8, "Te": 39.1}}, "ground_state": {"method": "r²SCAN+rVV10", "program": "our DFT code", "energy_above_hull_meV_per_atom": 0, "magnetic_order": "ferrimagnetic", "kind_of_order_is_decided_in_this_method": false}, "notes_on_the_results": {"notes": ["The remaining notes are on the crystal's structure and ground state.", "The magnetic order is undecided, since the lowest states are too close to rank with confidence.", "In its magnetic order, a distortion strains the crystal by up to 1.0%, which is averaged out in the structure that is given."]}, "run_times": {"this_property": ["Our DFT code, r²SCAN+rVV10 single point with Bader charges (8 atoms, 384 k-points, spin-polarised): 71 s on 16 vCPUs (AMD EPYC)."]}}